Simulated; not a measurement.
{"formula": "Li3AlAs2", "space_group": "Ibam", "property": "band gap under pressure", "method": {"name": "r²SCAN, from cells of slightly less and more volume with the shape and atoms relaxed, at 0 K", "program": "dft", "known_error": "In our tests of r²SCAN on nine mostly stiff crystals without moments, the gap's dE/d ln V was on average 1.0 eV from the measured one and its dE/dP 7 meV per GPa, though a soft crystal's error per GPa can be many times that."}, "notes": ["The remaining notes are on the crystal's structure and ground state.", "The gap in r²SCAN is typically 20 to 30% too narrow, by our tests."], "caution": "Some of these results are doubtful; see the notes after them.", "values": {"gap_slope_with_pressure_meV_per_GPa": -33.2, "gap_slope_with_log_volume_eV": 1.19, "least_direct_gap_slope_with_log_volume_eV": 0.05, "hydrostatic_bulk_modulus_GPa": 35.9}, "structure": {"cell": {"a": 5.624, "b": 12.885, "c": 5.904}, "sites": [["Li", "4a", 0, 0, 0.25], ["Li", "8j", 0.2454, 0.1813, 0], ["Al", "4b", 0.5, 0, 0.25], ["As", "8j", 0.2326, 0.3831, 0]], "relaxed_in": "r²SCAN", "starting_structure": "a calculated one, made by putting other elements into a structure from the Materials Project or the Crystallography Open Database and relaxing it with the learned potential PET-OMat"}, "ground_state": {"method": "r²SCAN", "program": "dft", "energy_above_hull_meV_per_atom": 0, "band_gap_eV": 1.54, "magnetic_order": "none"}, "notes_on_the_results": {"notes": ["With 2% less and more volume (steps of 0.02 in ln V), and the shape and atoms relaxed, the pressure changes by +0.76 and −0.68 GPa, which is a bulk modulus of 35.9 GPa. Each 1% of volume changes a by 0.36%, b by 0.29% and c by 0.35%.", "The r²SCAN gap changes by −24 meV when squeezed and by +24 meV when stretched, so dE/d ln V is 1.19 eV and dE/dP is −33.2 meV per GPa.", "The least direct gap changes by −4 meV when squeezed and by −1 meV when stretched, so its dE/d ln V is 0.05 eV and its dE/dP is −1.5 meV per GPa. The two sides differ, so that slope is rough.", "A slope of under 1 eV in the volume is within the method's error, so even its sign is unsure."]}, "run_times": {"this_property": ["r²SCAN relaxation in a fixed cell, 8 runs (12 atoms, 200 k-points): from 3 s (1 step) to 44 s (5 steps) on 16 vCPUs, summing to 1.7 min.", "r²SCAN single point with band energies, 3 runs (12 atoms, 48 k-points): from 11 s (bands at 33 k-points) to 13 s (bands at 47 k-points) on 4 vCPUs (Intel Xeon), summing to 36 s.", "Together these used 30 vCPU-minutes."]}}